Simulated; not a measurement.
{"material": "amorphous Al₄₈Hf₄₂Si₅Zr₅ oxynitride with 33% N", "nominal_atomic_percent": {"Al": 19.12, "Hf": 16.73, "N": 19.86, "O": 40.31, "Si": 1.99, "Zr": 1.99}, "how_its_cells_were_made": "The learned potential PET-MAD-S 1.6 cooled 6 melts of about 99 atoms (starting temperature 4000 to 4500 K) at 89 to 98 K/ps, with its pressure corrected to DFT's, to 45% of their starting temperature, and then to 300 K in a few ps. VASP, in r²SCAN+rVV10 without spin, then relaxed each glass's atoms and volume at 0 K. Springs kept the hot anions from pairing. So fast a quench leaves more disorder than a real glass has, and the composition may really crystallise or unmix.", "cell": "Number 2 of 6. One cell's values scatter about the glass's.", "atoms_in_the_cell": {"Al": 18, "Hf": 17, "N": 20, "O": 39, "Si": 2, "Zr": 2}, "structure": {"method": "A learned potential's quench, last relaxed in r²SCAN+rVV10 by our DFT code.", "cubic_cell_side_angstrom": 10.48, "positions_angstrom": {"Al": [[8.88, 9.6, 4.38], [4.33, 2.83, 0.56], [9.55, 6.58, 4.25], [2.27, 2.11, 3.35], [8.09, 1.53, 10.22], [1.9, 6.57, 4.22], [7.64, 3.85, 5.47], [4.69, 6.66, 5.49], [2.1, 8.09, 1.79], [10.29, 4.97, 9.13], [2.61, 2.8, 6.42], [4.58, 7.89, 8.36], [0.63, 2.23, 10.46], [10.4, 3.69, 5.32], [4.57, 6.15, 0.17], [2.42, 5.42, 7.13], [1.99, 7.01, 9.65], [8.38, 9.74, 7.81]], "Hf": [[9.86, 1.85, 7.63], [9.69, 6.86, 0.83], [6.84, 1.7, 2.64], [7.38, 6.38, 8.08], [6.65, 8.67, 5.96], [2.09, 10.42, 7.82], [9.78, 4.26, 2.7], [0.02, 9.65, 10.11], [6.78, 9.11, 0.04], [6.51, 7.06, 3.09], [2.12, 5.02, 1.44], [7.2, 4.74, 0.43], [10.12, 1.22, 2.65], [5.39, 3.77, 8.1], [0.2, 7.84, 7.16], [4.34, 9.4, 3.1], [5.04, 1.57, 5.3]], "N": [[6.43, 2.89, 4.35], [6.62, 9.44, 8.45], [1.49, 1.06, 1.92], [8.2, 7.88, 4.1], [0.74, 5.88, 10.42], [0.4, 6.09, 2.79], [5.26, 8.11, 4.41], [2.37, 8.29, 3.61], [8.7, 8.59, 10.43], [10.45, 3.15, 8.99], [8.62, 7.81, 7.27], [8.61, 5.72, 9.69], [3.49, 2.79, 4.66], [1.71, 0.73, 9.82], [0.44, 2.74, 3.81], [2.96, 6.87, 0.79], [9.05, 4.83, 4.61], [5.63, 7.17, 7.01], [3.63, 4.06, 7.35], [1.24, 8.51, 8.9]], "O": [[5.39, 0.55, 3.51], [9.04, 2.83, 6.15], [0.13, 10.04, 4.06], [1.38, 4.17, 6.11], [5.66, 5.59, 4.4], [1.21, 1.59, 6.81], [3.02, 5.47, 3.29], [6.94, 0.59, 0.68], [3.27, 6.63, 8.47], [8.32, 0.33, 3.23], [5.92, 8.64, 1.94], [0.54, 3.56, 1.18], [7.52, 3.11, 9.99], [3.72, 4.48, 0.12], [5.38, 7.65, 9.94], [2.78, 0.28, 4.17], [8.22, 0.97, 8.56], [8.27, 10.08, 5.98], [0.42, 7.07, 5.26], [5.48, 10.24, 6.15], [0.5, 8.52, 1.22], [4.97, 2.29, 9.38], [7.12, 4.72, 6.97], [3.87, 9.53, 8.37], [8.56, 2.72, 2.15], [5.71, 5.85, 1.57], [0.72, 5.97, 7.8], [3.12, 3.2, 2.1], [3.12, 9.46, 1.32], [8.3, 5.7, 1.94], [6.05, 2.19, 6.99], [2.97, 6.43, 5.73], [9.7, 1.09, 0.44], [3.59, 1.23, 7.01], [4.07, 1.14, 0.88], [1.57, 9.27, 6.13], [5.9, 5.29, 9.44], [10.18, 10.16, 7.96], [5.73, 3.2, 1.68]], "Si": [[1.69, 9.57, 4.5], [2.62, 0.47, 0.81]], "Zr": [[4.63, 4.07, 3.42], [5.34, 0.58, 8.15]]}}, "density": {"method": "The volume that VASP's r²SCAN+rVV10 gave after the learned potential's quench.", "known_error": "It was 4% from the measured density (root mean square) in 45 oxide glasses and dense films.", "g_per_cm3": 6.73}, "thermal_conductivity": {"method": "Calculated by the harmonic theory of Allen and Feldman, in r²SCAN+rVV10 without spin, by our plane-wave PAW DFT code. That relaxed the cell's atoms again at its volume, to 0.003 eV/Å, and found its force constants by perturbation theory, at 500 eV and Γ. They were interpolated to 4×4×4 wavevectors, with the long-ranged forces of the Born charges. A mode's diffusivity sums its couplings to the others by the heat flux, and we gave that sum's delta function a Gaussian's standard deviation of 1.4 meV, which is four spacings of the lower half of the modes. The modes have Bose–Einstein statistics, and the structure is frozen at every temperature. Anharmonicity, the long free paths of sound waves, any electrons' heat and a film's interfaces are left out.", "known_error": "It usually reads low, and it failed its check on films. For about 55 bulk oxide glasses at room temperature, it gave a median 0.8 of the measured value, and 0.65 to 1.1 for eight in ten. About a quarter of those were measured as diffusivities, which we multiplied by our own heat capacities. For 19 oxide and nitride films the median was 0.8 too, but that range was 0.5 to 1.6, and it predicted the changes between one laboratory's films no better than assuming none. In–Zn and In–Ga–Zn oxides read 0.45 to 0.75, and no oxide of Hf or Zr could be checked. Other temperatures are nearly unchecked, and the cold values can be much lower still, as Si₃N₄'s was at 100 K.", "at_300_k_w_per_m_k": 0.85, "along_x_y_and_z_at_300_k_w_per_m_k": [0.843, 0.877, 0.831], "by_temperature_w_per_m_k": {"100 K": 0.35, "150 K": 0.523, "200 K": 0.664, "250 K": 0.771, "300 K": 0.85, "400 K": 0.953, "500 K": 1.01, "600 K": 1.05}}, "dielectric_response": {"method": "Perturbation theory in r²SCAN+rVV10 by our DFT code, on a shifted 2×2×2 mesh, with the ions' part from the harmonic modes at Γ. One soft mode can dominate that part in a cell.", "known_error": "These weren't themselves checked against measurements. In 356 oxide cells both constants were a median 2% above those of a method in VASP, whose static constant erred by about 25% against measured oxides. That one was 1.6 to 1.8 times too high for five of nine films with much La or Zr, and only 0.4 to 0.6 of the four highest measured constants, those of Nb₂O₅, SrTa₂O₆, LaLuO₃ and a bismuth borate.", "electronic_dielectric_constant": 4.46, "static_dielectric_constant": 15.0, "mean_born_charges_e": {"Al": 2.91, "Hf": 4.56, "N": -2.75, "O": -2.35, "Si": 3.46, "Zr": 4.85}}, "run_times": ["r²SCAN+rVV10 relaxation, perturbation theory with a field and Allen–Feldman sums in our DFT code (98 atoms): 673 s on 16 vCPUs (AMD EPYC)."]}